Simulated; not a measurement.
{"formula": "InAlN2", "space_group": "Pna2_1", "property": "electronic permittivity and Born charges", "method": {"name": "HSE06 perturbation theory, with the ions held, on the structure from r²SCAN", "program": "dft", "known_error": "In our tests of HSE06 on 19 crystals without moments, the electronic permittivity was typically 2% from the measured one, and at worst 35% too low."}, "notes": ["Those differ slightly, which adds to the error of any difference between the runs, and can by itself fail a check.", "The indices and the reflectance, at normal incidence, hold well below the gap and above the vibrations, and the polarisability is by Clausius and Mossotti's relation. A single permittivity is a mean over directions, and the single index and the reflectance follow from the mean electronic permittivity. The principal indices are listed lowest first, and the birefringence is their spread.", "Tensors have x along a and y in the plane of a and b, and a Born tensor is that of the atom at its site's listed position, with a row for each direction of the field. An element's sites are numbered in the structure's order.", "The structure's stability wasn't tested in HSE06.", "The remaining notes are on the crystal's structure and ground state.", "The gap in r²SCAN is typically 20 to 30% too narrow, by our tests."], "caution": "Some of these results are doubtful; see the notes after them.", "values": {"electronic_permittivity": 5.22, "refractive_index": 2.29, "principal_refractive_indices": [2.254, 2.288, 2.314], "birefringence": 0.061, "reflectance_below_the_gap": 0.153, "electronic_polarisability_Å3_per_formula_unit": 7.1, "electronic_permittivity_tensor": [[5.08, 0, 0], [0, 5.23, 0], [0, 0, 5.36]], "born_charges_e": [{"site": "In", "mean": 2.88, "tensor": [[2.82, -0.23, -0.07], [0.09, 2.78, -0.16], [0.09, 0.19, 3.03]]}, {"site": "Al", "mean": 2.55, "tensor": [[2.51, 0.28, 0.11], [-0.18, 2.56, 0.29], [-0.12, -0.28, 2.58]]}, {"site": "N1", "mean": -2.72, "tensor": [[-2.58, -0.12, 0.03], [-0.01, -2.68, 0.07], [0.06, 0.1, -2.89]]}, {"site": "N2", "mean": -2.71, "tensor": [[-2.76, 0.14, -0.01], [0.03, -2.66, -0.08], [-0.04, -0.06, -2.72]]}]}, "structure": {"cell": {"a": 5.714, "b": 6.646, "c": 5.359}, "sites": [["In", "4a", 0.0908, 0.1235, 0], ["Al", "4a", 0.0761, 0.6256, 0.0028], ["N", "4a", 0.0596, 0.6032, 0.3545], ["N", "4a", 0.1042, 0.147, 0.4061]], "relaxed_in": "r²SCAN", "starting_structure": "a calculated one from the Materials Project"}, "ground_state": {"method": "r²SCAN", "program": "dft", "energy_above_hull_meV_per_atom": 14, "magnetic_order": "none"}, "notes_on_the_results": {"notes": ["The field's k-mesh was a little too coarse. So HSE06's response is corrected by two thirds of the change that r²SCAN shows from that mesh to a converged one, since HSE06's electronic permittivity changed by about that share in our tests. Uncorrected, the mean electronic permittivity is 5.16."]}, "run_times": {"this_property": ["HSE06 single point (16 atoms, 24 k-points): 18 s on 16 vCPUs (AMD EPYC).", "HSE06 DFPT permittivity and Born charges with their ground state (16 atoms, 24 k-points): 7.3 min on 16 vCPUs (AMD EPYC).", "r²SCAN DFPT permittivity and Born charges with their ground state (16 atoms, 24 k-points): 28 s on 16 vCPUs (AMD EPYC).", "r²SCAN DFPT permittivity and Born charges with their ground state (16 atoms, 72 k-points, further k-points of its own for the field's response): 30 s on 16 vCPUs (AMD EPYC).", "Together these used 2.3 vCPU-hours."]}}